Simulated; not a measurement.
{"formula": "Sr2PtTiO6", "space_group": "P2_1/c", "property": "band gap under pressure", "method": {"name": "r²SCAN, from cells of slightly less and more volume with the shape and atoms relaxed, at 0 K", "program": "dft", "known_error": "In our tests of r²SCAN on nine mostly stiff crystals without moments, the gap's dE/d ln V was on average 1.0 eV from the measured one and its dE/dP 7 meV per GPa, though a soft crystal's error per GPa can be many times that."}, "notes": ["The slopes leave out spin–orbit coupling, which can change them.", "The remaining notes are on the crystal's structure and ground state.", "In our tests on compounds of Rh, Ir, Pd, Pt or Au with oxygen or a halogen, the gap in r²SCAN was typically 30 to 50% narrower than HSE06's, which may itself be too wide.", "With spin–orbit coupling a gap in r²SCAN is usually too narrow, so it needn't be nearer the real one than the gap without."], "caution": "Some of these results are doubtful; see the notes after them.", "values": {"gap_slope_with_pressure_meV_per_GPa": 17.5, "gap_slope_with_log_volume_eV": -3.3, "least_direct_gap_slope_with_log_volume_eV": -3.28, "hydrostatic_bulk_modulus_GPa": 188}, "structure": {"cell": {"a": 5.576, "b": 5.534, "c": 9.616, "beta": 125.42}, "sites": [["Sr", "4e", 0.2515, 0.0105, 0.7497], ["Pt", "2a", 0, 0, 0], ["Ti", "2d", 0.5, 0, 0.5], ["O", "4e", 0.2074, 0.0019, 0.2536], ["O", "4e", 0.2614, 0.7305, 0.024], ["O", "4e", 0.2941, 0.2365, 0.0241]], "relaxed_in": "r²SCAN", "starting_structure": "a guess, made by putting other elements into another crystal's structure, and relaxing or resizing it with learned potentials"}, "ground_state": {"method": "r²SCAN", "program": "dft", "energy_above_hull_meV_per_atom": 0, "band_gap_eV": 1.44, "band_gap_with_spin_orbit_eV": 1.33, "magnetic_order": "none"}, "notes_on_the_results": {"notes": ["With 2% less and more volume (steps of 0.02 in ln V), and the shape and atoms relaxed, the pressure changes by +3.93 and −3.60 GPa, which is a bulk modulus of 188 GPa. Each 1% of volume changes a by 0.29%, b by 0.36% and c by 0.33%, and the angles too.", "The r²SCAN gap changes by +67 meV when squeezed and by −65 meV when stretched, so dE/d ln V is −3.30 eV and dE/dP is 17.5 meV per GPa.", "The least direct gap changes by +66 meV when squeezed and by −65 meV when stretched, so its dE/d ln V is −3.28 eV and its dE/dP is 17.4 meV per GPa.", "Its elastic constants didn't settle whether the structure is mechanically stable, and these results are for it with its symmetry kept."]}, "run_times": {"this_property": ["r²SCAN relaxation in a fixed cell, 9 runs (20 atoms, 150 k-points): from 14 s (4 steps) to 39 s (5 steps) on 16 vCPUs, summing to 3.1 min.", "r²SCAN single point with band energies, 3 runs (20 atoms, 36 k-points, bands at 47 k-points): 7 to 8 s each on 16 vCPUs (AMD EPYC), summing to 23 s.", "Together these used 56 vCPU-minutes."]}}